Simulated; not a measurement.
{"formula": "Ba2AuGe3", "space_group": "P-6m2", "property": "orbital make-up of the electronic states", "method": {"name": "r²SCAN, with Löwdin's projections of the states", "program": "our DFT code", "known_error": "In our tests on 61 crystals, our DFT code and VASP agreed within 0.05 eV on a centre and 1 point on a share nine times in ten, but another choice of orbitals often changes a share by 10 to 60% of itself, and typically moves a centre by 0.1 eV, or by 0.3 for an early metal's d and 0.7 for a metal's p."}, "notes": ["Our DFT code projects the states on free atoms' orbitals, made orthogonal by Löwdin's method, and our own script averages over energy, so counts and shares are approximate.", "A shell's centre is the mean energy of the middle 80% of its filled states, over all its element's atoms, and its marks are the means around their 10% and 90% points. Its count includes its share of the bonds, so a formally empty shell has one too.", "Energies are from the Fermi level, and states are counted down to −12 eV, or −17 for Ba 5p, Ge 4s and Ge 4p. A shell may have gaps between its marks, so its centre is a mean and needn't be a level. Weight in a distant band can pull a mark far out, and the centre too.", "Densities of states are of both spins, and are converged to about 5%, except beside narrow peaks and in dips. Those at the Fermi level are averaged over about 0.1 eV, so beside a steep edge they take in its tail.", "The rest of the states lies in shells that aren't named, such as most elements' outer s, or in no orbital, as between the atoms. Most metals' empty p shells aren't projected on, so their neighbours' counts and shares take in part of that weight.", "The empty d shell of Ba is projected on for the shares, and not for the counts.", "The d shell of Ba is wide enough to take in part of the neighbours' states, so its weight at the Fermi level can be too high.", "These states are calculated without spin–orbit coupling, which would split Au 5d and Ba 5p."], "caution": "The crystal's structure or ground state is in some doubt; see the notes after the results.", "structure": {"cell": {"a": 4.461, "c": 9.887}, "sites": [["Ba", "2g", 0, 0, 0.2443], ["Au", "1c", "1/3", "2/3", 0], ["Ge", "1d", "1/3", "2/3", 0.5], ["Ge", "1e", "2/3", "1/3", 0], ["Ge", "1f", "2/3", "1/3", 0.5]], "relaxed_in": "r²SCAN", "starting_structure": "a guess, made by putting other elements into another crystal's structure, and relaxing or resizing it with learned potentials"}, "values": {"filled_shells": {"Ba 5p": {"electrons_per_atom": 6.0, "centre_eV": -13.62, "lower_mark_eV": -13.8, "upper_mark_eV": -13.1}, "Au 5d": {"electrons_per_atom": 9.7, "centre_eV": -4.72, "lower_mark_eV": -5.5, "upper_mark_eV": -3.8}, "Ge 4s": {"electrons_per_atom": 1.6, "centre_eV": -8.22, "lower_mark_eV": -10.5, "upper_mark_eV": -2.7}, "Ge 4p": {"electrons_per_atom": 3.3, "centre_eV": -2.43, "lower_mark_eV": -7.2, "upper_mark_eV": -0.4}}, "states_at_the_fermi_level_per_eV_per_atom": 0.78, "mean_states_per_eV_per_atom_in_ranges_from_the_fermi_level": {"−1.5 to 0 eV": 0.58, "−0.3 to 0 eV": 0.76, "0 to 0.3 eV": 0.56, "0 to 1.5 eV": 0.38}, "shares_at_the_fermi_level_percent": {"Ge 4p": 56, "Ba 5d": 27, "Ge 4s": 6, "Au 5d": 5, "the rest": 7}, "states_at_the_fermi_level_per_eV_per_atom_of_its_element": {"Ba 5d": 0.63, "Au 5d": 0.22, "Ge 4s": 0.095, "Ge 4p": 0.87}}, "ground_state": {"method": "r²SCAN", "program": "our DFT code", "energy_above_hull_meV_per_atom": 105, "magnetic_order": "ferromagnetic", "kind_of_order_is_decided_in_this_method": false}, "notes_on_the_results": {"notes": ["Within 1.5 eV of the Fermi level the density of states, per eV and atom and averaged over about 0.1 eV, is highest (0.84) at −0.80 eV. It stays above half of that from −1.13 to +0.33 eV. Within 1.5 eV of the Fermi level it is lowest (0.26) at the lower end of that range.", "The remaining notes are on the crystal's structure and ground state.", "The crystal lies 105 meV per atom above another structure of this formula, one from OQMD in space group Fmmm.", "DFT often gives a metal weak moments that the real one lacks, so this one's may not be real.", "Spin–orbit coupling takes the ground state's density of states at the Fermi level from 0.78 to 0.62 per eV per atom. So large a change may come from a sharp peak, and is then unreliable."]}, "run_times": {"this_property": ["Our DFT code, r²SCAN single point with density of states, 4 runs (6 atoms, 2,023-point k-mesh for the density of states, spin-polarised): from 61 s (324 k-points) to 1.8 min (1,176 k-points) on 16 vCPUs (Intel Xeon), summing to 5.4 min.", "Of these, the runs added for the analysis of the shells (methods run: r²SCAN) used 41 vCPU-minutes.", "Of these, the runs added for the analysis of the Fermi level (methods run: r²SCAN) used 45 vCPU-minutes.", "A calculation may also rest on runs that weren't added for it."]}}